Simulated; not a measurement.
{"material": "amorphous Zr₈₄Al₁₆ oxide", "family": "amorphous high-κ oxides", "design": {"base": "Zr", "second": "Al", "second_percent": 16, "third": null, "third_percent": 0, "fourth": null, "fourth_percent": 0, "nitrogen": 0}, "nominal_atomic_percent": {"Al": 5.48, "O": 65.75, "Zr": 28.77}, "method": "One cell of this glass, which learned potentials quenched from the melt and DFT then relaxed. One cell's values scatter about the glass's. Springs kept the hot anions from pairing. So fast a quench leaves more disorder than a real glass has, and the composition may really crystallise or unmix. VASP then calculated the cells in r²SCAN+rVV10 at one k-point, without spin. A cell counts as relaxed if no force is over 0.15 eV/Å. A learned potential proposes how the ions follow a strain or a field, and directions in which it slides are pinned. That can leave one cell's modulus a fifth too high. The moduli are Voigt's averages, an upper bound. Neighbours are counted within 1.32 times the cation's usual distance to its three nearest anions, and their means are over the cations. The mean bond length averages each kind of bond's median. The formation energy is from the elements' crystals and molecules, whose runs had their own cutoff and k-meshes, with no correction. The electrons' responses are plain r²SCAN's. The spectrum is of independent electrons on a finer mesh, with the empty bands raised by HSE06's shift. Tauc's line is fitted where α is 30,000 to 200,000 per cm, and no gap is given where it ends well below the cells' lowest transitions. The index is at 633 nm, from ε∞ in a finite field, with that spectrum's dispersion.", "check_against_measurements": {"summary": "Against measurements on dense films and bulk glasses of oxides and oxynitrides, this method's mean error, and its root-mean-square error in a change, were: density 1% low and 5% (45 cases); Young's modulus 18% low and 21% (29 cases); index 1% high and 3% (34 cases); dielectric constant κ 3% low and 37% (76 cases); Tauc gap 13% low and 23% (31 cases, and 1 with no value). Over amorphous materials of all sorts, they were 1% high and 2% for 50 bond lengths, and 1% high and 13% for 53 coordination numbers. No formation energy or thermal conductivity was compared.", "properties": {"density": {"bar": "met", "least_change_taken_as_resolved": "12%"}, "Young's modulus": {"bar": "missed, with an error in a change of 21% (23% among films), against a bar of 11% and 64% for predicting no change", "least_change_taken_as_resolved": "26%"}, "refractive index": {"bar": "missed, with an error in a change of 4.1% among films, against a bar of 3.5% and 19% for predicting no change", "least_change_taken_as_resolved": "7%"}, "dielectric constant κ": {"bar": "missed, with an error in a change of 37% (45% among films), against a bar of 15% and 90% for predicting no change", "least_change_taken_as_resolved": "57%"}, "Tauc gap": {"bar": "missed, with an error in a change of 23%, against a bar of 9% and 39% for predicting no change", "least_change_taken_as_resolved": "26%"}, "mean bond length": {"bar": "missed, with an error in a change of 2.7% among films, against a bar of 2% and 22% for predicting no change", "least_change_taken_as_resolved": "4%"}, "mean coordination number": {"bar": "missed, with an error in a change of 13% (15% among films), against a bar of 10% and 69% for predicting no change", "least_change_taken_as_resolved": "17%"}}}, "known_limit": "In the comparison with measurements, five of nine films with much La or Zr had a calculated κ of 1.6 to 1.8 times the measured one, though two of LaLuO₃ had a third too little. So a rise in κ that comes from adding either may not be real.", "atoms_in_the_cell": {"Al": 6, "O": 67, "Zr": 29}, "density_g_per_cm3": 5.383, "youngs_modulus_gpa": 165.931, "mean_coordination": 6.343, "mean_bond_length_angstrom": 2.101, "formation_energy_ev_per_atom": -3.591, "bulk_modulus_gpa": 154.556, "shear_modulus_gpa": 62.802, "failures": [], "structure_from_the_learned_potential": {"cubic_cell_side_angstrom": 10.632, "positions_angstrom": {"Al": [[6.221, 5.021, 10.396], [4.499, 3.377, 8.719], [5.955, 2.147, 1.172], [2.521, 5.578, 8.396], [10.586, 0.291, 8.012], [2.99, 0.196, 8.04]], "O": [[8.854, 2.01, 9.572], [4.507, 4.407, 10.197], [2.742, 2.305, 0.739], [5.249, 5.502, 5.83], [9.35, 9.901, 8.79], [10.015, 9.686, 3.552], [3.499, 1.411, 6.82], [6.402, 6.023, 8.919], [7.398, 1.722, 2.088], [6.027, 3.661, 7.908], [3.397, 9.114, 0.954], [3.479, 6.81, 9.301], [4.977, 8.527, 3.137], [4.728, 0.904, 1.542], [0.558, 1.606, 9.06], [8.621, 5.936, 5.809], [9.462, 0.201, 1.067], [9.824, 0.764, 6.424], [4.34, 5.848, 3.474], [8.938, 4.027, 2.351], [5.072, 3.306, 2.247], [0.344, 5.44, 2.555], [9.384, 4.359, 10.441], [9.31, 8.308, 6.815], [7.581, 9.394, 1.89], [4.301, 9.681, 8.506], [4.02, 0.398, 4.004], [5.835, 8.651, 0.117], [7.049, 3.842, 5.254], [0.315, 7.106, 5.044], [4.213, 2.97, 4.72], [2.353, 3.901, 2.611], [6.912, 9.093, 8.614], [1.56, 4.622, 9.607], [2.703, 0.359, 9.759], [0.236, 6.9, 0.301], [1.576, 2.057, 4.477], [6.979, 1.246, 4.589], [2.824, 6.203, 1.291], [1.821, 9.638, 4.827], [0.224, 2.516, 1.38], [7.072, 0.966, 7.089], [6.836, 6.882, 3.955], [1.659, 4.702, 4.825], [8.78, 7.939, 0.009], [1.452, 8.076, 2.397], [6.948, 5.934, 1.095], [1.2, 7.983, 8.644], [1.744, 6.17, 6.961], [1.919, 0.4, 2.376], [6.536, 7.466, 6.735], [9.01, 7.319, 2.613], [5.551, 9.631, 5.874], [3.859, 7.8, 6.833], [0.789, 3.544, 7.078], [4.883, 1.764, 9.209], [2.996, 7.609, 4.534], [9.942, 5.715, 8.147], [7.868, 9.325, 4.774], [3.372, 4.169, 7.671], [9.842, 3.798, 4.995], [6.645, 0.714, 10.433], [8.561, 3.415, 7.472], [6.823, 3.334, 0.056], [1.461, 10.209, 7.298], [0.826, 9.473, 0.201], [9.563, 1.599, 3.852]], "Zr": [[5.227, 7.817, 8.44], [8.862, 2.51, 0.932], [7.655, 9.543, 6.831], [1.209, 0.882, 0.401], [10.235, 8.818, 1.671], [3.044, 9.342, 3.056], [5.084, 7.475, 5.058], [10.225, 3.525, 8.795], [2.207, 6.131, 3.286], [10.608, 5.345, 6.162], [0.252, 3.526, 3.266], [7.006, 2.104, 8.766], [5.175, 0.853, 5.556], [8.442, 2.439, 5.604], [1.907, 8.133, 6.355], [0.449, 0.385, 4.787], [3.353, 1.99, 2.786], [8.147, 0.185, 3.242], [6.946, 5.311, 6.894], [2.73, 4.296, 0.581], [2.126, 7.773, 0.059], [8.896, 7.571, 4.685], [2.508, 3.231, 6.021], [9.34, 5.749, 1.289], [5.51, 4.365, 3.98], [6.497, 7.706, 2.06], [7.848, 9.722, 10.36], [4.615, 10.426, 10.467], [9.942, 7.644, 8.853]]}}, "structure_relaxed_by_dft": {"cubic_cell_side_angstrom": 10.617, "positions_angstrom": {"Al": [[6.249, 4.965, 10.345], [4.492, 3.445, 8.634], [5.902, 2.166, 1.181], [2.479, 5.612, 8.365], [0.232, 0.328, 7.909], [3.323, 0.433, 8.216]], "O": [[8.713, 1.664, 9.689], [4.525, 4.401, 10.152], [2.711, 2.343, 0.777], [5.274, 5.479, 5.831], [9.638, 9.931, 8.711], [9.896, 9.596, 3.558], [3.474, 1.488, 6.721], [6.455, 5.981, 8.891], [7.352, 1.638, 1.991], [6.06, 3.665, 7.897], [3.32, 9.044, 1.12], [3.429, 6.798, 9.318], [5.008, 8.495, 3.146], [4.68, 0.941, 1.534], [0.604, 1.656, 9.09], [8.597, 5.93, 5.729], [9.541, 0.212, 1.161], [10.139, 0.837, 6.311], [4.161, 5.781, 3.586], [8.85, 4.014, 2.38], [5.072, 3.378, 2.221], [0.24, 5.475, 2.6], [9.332, 4.259, 10.424], [9.205, 8.338, 6.72], [7.388, 9.511, 1.709], [4.494, 9.7, 8.603], [3.986, 0.425, 3.968], [5.554, 8.238, 0.096], [7.047, 3.769, 5.294], [0.308, 7.095, 4.967], [4.252, 2.994, 4.668], [2.304, 3.966, 2.598], [7.119, 9.012, 8.679], [1.555, 4.638, 9.592], [2.798, 0.282, 9.921], [0.159, 6.887, 0.348], [1.611, 2.154, 4.391], [6.969, 1.201, 4.554], [2.742, 6.209, 1.33], [1.783, 9.685, 4.973], [0.232, 2.528, 1.425], [7.116, 0.91, 7.041], [6.648, 6.551, 3.798], [1.603, 4.73, 4.823], [8.829, 8.203, 10.577], [1.386, 8.071, 2.48], [7.019, 5.878, 1.023], [1.126, 7.943, 8.654], [1.711, 6.242, 6.948], [1.802, 0.395, 2.492], [6.5, 7.465, 6.729], [8.807, 7.345, 2.519], [5.453, 9.665, 5.846], [3.915, 7.792, 6.914], [0.843, 3.614, 7.093], [4.687, 1.748, 8.927], [2.998, 7.689, 4.588], [9.844, 5.719, 8.112], [7.676, 9.159, 4.632], [3.382, 4.263, 7.612], [9.827, 3.763, 5.046], [6.475, 0.593, 10.263], [8.601, 3.24, 7.551], [6.777, 3.255, 0.002], [1.808, 10.199, 7.535], [0.86, 9.457, 0.247], [9.474, 1.604, 3.772]], "Zr": [[5.282, 7.772, 8.586], [8.872, 2.496, 0.988], [7.435, 9.427, 6.753], [1.24, 0.875, 0.458], [10.218, 8.76, 1.654], [3.042, 9.312, 3.152], [5.057, 7.447, 5.046], [10.284, 3.525, 8.772], [2.114, 6.17, 3.359], [10.594, 5.376, 6.157], [0.23, 3.56, 3.29], [6.946, 2.037, 8.719], [5.136, 0.943, 5.485], [8.462, 2.367, 5.602], [2.027, 8.25, 6.522], [0.494, 0.426, 4.505], [3.339, 2.083, 2.814], [8.056, 0.105, 3.206], [6.966, 5.3, 6.873], [2.75, 4.333, 0.588], [2.069, 7.734, 0.079], [8.955, 7.569, 4.64], [2.567, 3.272, 5.96], [9.267, 5.703, 1.292], [5.64, 4.538, 3.908], [6.503, 7.706, 1.955], [8.191, 10.111, 10.226], [4.624, 10.19, 0.01], [9.821, 7.72, 8.778]]}}, "run_times": ["melt and quench on the learned potential PET-MAD-S 1.6 (with VASP's single points, to correct its pressure), 6 runs (97 to 102 atoms): 6,710 to 9,706 s each on 4 vCPUs (AMD EPYC).", "r²SCAN+rVV10 relaxation in VASP, 6 runs (97 to 102 atoms): 257 to 945 s each on 16 vCPUs (AMD EPYC, Intel Xeon).", "r²SCAN response to a field in VASP, 4 runs (97 to 102 atoms): 1,031 to 1,952 s each on 16 vCPUs (AMD EPYC, Intel Xeon).", "r²SCAN+rVV10 force constants in VASP, 4 runs (97 to 102 atoms): 408 to 670 s each on 16 vCPUs (Intel Xeon).", "r²SCAN+rVV10 elastic constants in VASP, 6 runs (97 to 102 atoms): 753 to 1,122 s each on 16 vCPUs (AMD EPYC, Intel Xeon).", "HSE06 levels in VASP, 4 runs (97 to 102 atoms): 282 to 342 s each on 16 vCPUs (AMD EPYC, Intel Xeon).", "r²SCAN optical spectrum in VASP, 4 runs (97 to 102 atoms): 915 to 1,313 s each on 16 vCPUs (AMD EPYC)."]}